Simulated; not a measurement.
{"material": "amorphous SiO₂/largely crystalline HfO₂ with an oxide layer of 75% Al and 25% Ga", "family": "dipole layers between amorphous silica and largely crystalline hafnia", "design": {"dopant": "Ga", "codopant": "Al", "share": 75}, "added_cations_1e14_per_cm2": {"Al": 5.44, "Ga": 1.81}, "method": "Learned potentials made this structure. NEP89 quenched the two films, and PET-MAD relaxed them, and then, with every mass set to 25 u, melted the middle of the stack at 5000 K, held it at 3200 K for 4.5 ps, cooled it to 1400 K in 9 ps and then to 100 K, and relaxed it. r²SCAN at 500 eV (PAW, Γ point, dipole correction) then relaxed it for up to 12 steps, towards 0.12 eV/Å. Atoms tagged 0 stayed where the potentials put them, and those tagged 2 moved as one body. The undoped stacks' and crystalline oxides' values were calculated beforehand in the DFT code, with the same PAW files. A threshold shift is the vacuum step of a blank, which is the same stack with a layer of HfO₂, less this stack's.", "check_against_measurements": "This method missed its check: for six elements, differences between mean shifts were 0.32 V off, where 0.25 was allowed and predicting no change gives 0.44. That supports a large change's direction, and not its size. The other quantities are unchecked. Measured with Al alone, in other stacks: +40 mV for each 10¹⁴/cm² (Suarez-Segovia et al., IEEE Electron Device Letters), and +0.12 V for 0.56 nm of its oxide (Zheng et al., IEEE Transactions on Electron Devices, 2022). No measured shift was compared for Ga.", "limits": "There is no silicon channel, gate metal or fixed charge, and the layer was put at the interface by hand. The potentials have no explicit long-range electrostatics. PET-MAD's energies favour large dipoles more than r²SCAN's do, so it probably exaggerates differences between layers. The slab's free faces can set its gap. The melt's height is fixed by an assumed volume for each oxide, which the added thickness mostly repeats.", "note": "This is one small glass. Its step scatters from glass to glass by 0.6 to 1.2 V, depending on the layer, so only the mean of many is a prediction. A state's shares are as the DFT code divides it among the atoms, and another division would give other shares.", "zero_of_the_shifts": "The blank only adds HfO₂ to HfO₂, which should shift nothing, yet its vacuum step lies 0.26 ± 0.05 V from that of the stack with no layer, for an unknown cause. So the zero of these shifts is unsure by about that much, and those from the blank were mostly more negative than the measured ones.", "threshold_shift_of_all_cells_V": {"mean": 0.193, "standard_error": 0.076, "cells": 128, "mean_from_the_stack_with_no_layer": 0.458}, "r2SCAN": {"vacuum_step_hafnia_less_silica_eV": -1.75, "slab_gap_eV": 4.066, "highest_filled_state_shares": {"O": 0.95, "Si": 0.0, "Hf": 0.03, "Al": 0.02, "Ga": 0.0}, "lowest_empty_state_shares": {"O": 0.4, "Si": 0.0, "Hf": 0.56, "Al": 0.0, "Ga": 0.03}, "threshold_shift_V": 0.201, "largest_force_left_eV_per_angstrom": 0.104, "dopants": {"Al": {"effective_coordination_number": 3.92, "oxygen_bond_angstrom": 1.772, "share_of_its_oxygens_on_Si": 0.33, "share_of_its_oxygens_on_Hf": 0.56}, "Ga": {"effective_coordination_number": 3.93, "oxygen_bond_angstrom": 1.859, "share_of_its_oxygens_on_Si": 0.25, "share_of_its_oxygens_on_Hf": 0.5}}, "Si_O_Si_bridges": 44, "oxygens_on_one_Si": 8, "O_O_bonds": 0}, "structure_from_the_learned_potentials": {"cell_angstrom": [10.5, 10.5, 29.0], "elements": "O O Si O O O O O O O Si O O O Si Si O O Si Si O O Si Si O O Si O Si Si O Si Si Si Si Si O Si Si O Si O Si O O O O O Si O O O O O O Si O O O O O O O Si O O Si O O O O O Hf O O Hf O O O O O Hf Hf Hf O Hf O O O O Hf O O O Hf O O Hf Hf O O O O O O O Hf O O O Hf Hf Hf O O O O O O O O Hf O O O Hf Hf Hf O Hf O Hf O O Hf O O O O Hf Hf Hf O O Al O O O O O Ga Al Ga Al Al Al O Al O O O O O O", "tags": "01011101001011010000100101111100011100000000010100001111011111011111100021121221221111222221221111221121121221112112212122112112122221121122122111111111111111111111", "positions_angstrom": [[8.918, 8.432, 8.598], [2.974, 0.189, 12.378], [9.775, 1.052, 7.364], [7.685, 10.035, 10.382], [9.651, 8.436, 11.168], [5.457, 0.683, 11.268], [4.837, 8.443, 8.196], [10.25, 4.312, 14.376], [6.283, 1.078, 8.812], [0.777, 1.049, 6.777], [5.084, 8.948, 14.151], [5.702, 6.305, 5.768], [0.616, 0.279, 11.198], [4.997, 6.644, 10.214], [7.134, 6.383, 6.64], [1.366, 10.343, 12.541], [3.78, 4.45, 5.513], [2.109, 9.531, 5.652], [1.842, 8.138, 6.494], [5.511, 2.351, 8.166], [8.043, 8.041, 16.292], [2.535, 3.349, 7.467], [4.111, 5.93, 6.164], [8.045, 3.826, 10.69], [6.579, 3.515, 7.944], [0.923, 8.859, 12.967], [0.519, 1.444, 10.087], [0.851, 5.06, 12.07], [9.89, 8.214, 12.759], [8.417, 8.59, 10.14], [4.159, 5.885, 7.788], [8.142, 3.76, 7.666], [2.794, 3.078, 9.036], [9.99, 5.073, 12.971], [1.426, 3.796, 11.29], [5.834, 6.041, 14.132], [8.94, 2.442, 7.065], [2.239, 0.499, 6.35], [9.228, 8.556, 7.008], [8.087, 7.658, 6.238], [5.133, 6.892, 8.631], [8.111, 5.044, 6.641], [3.501, 2.99, 6.202], [4.367, 2.756, 9.235], [4.866, 2.257, 6.692], [0.151, 2.842, 10.816], [2.849, 6.98, 5.845], [6.706, 4.741, 10.67], [3.508, 9.333, 8.526], [3.264, 0.193, 7.632], [6.653, 6.576, 8.182], [2.259, 8.384, 8.063], [7.434, 7.39, 10.57], [8.839, 4.372, 12.017], [2.429, 2.895, 12.132], [4.273, 10.106, 11.52], [0.204, 7.961, 6.55], [2.219, 4.271, 9.945], [7.604, 2.236, 10.82], [6.227, 6.366, 12.612], [4.908, 8.99, 12.517], [1.064, 0.891, 13.812], [8.663, 4.085, 9.177], [6.804, 0.89, 10.349], [3.604, 9.618, 10.123], [6.564, 5.68, 17.985], [6.367, 6.274, 11.036], [1.969, 1.717, 9.426], [0.929, 4.806, 17.159], [9.102, 10.183, 6.755], [2.8, 1.732, 5.42], [9.939, 0.973, 8.984], [10.273, 8.026, 23.154], [5.104, 10.497, 19.93], [10.219, 10.096, 18.107], [6.772, 2.778, 23.156], [1.443, 5.162, 19.884], [1.526, 4.071, 23.528], [3.273, 1.303, 21.766], [3.283, 8.358, 17.558], [10.271, 9.277, 21.57], [3.273, 2.777, 23.154], [5.22, 1.278, 18.177], [10.316, 8.729, 19.527], [1.683, 7.945, 19.457], [8.396, 6.668, 17.583], [8.523, 1.632, 23.58], [3.273, 6.554, 21.768], [6.774, 6.553, 21.768], [8.521, 9.321, 23.528], [8.523, 5.44, 22.055], [9.02, 0.21, 15.892], [10.274, 6.555, 21.764], [1.522, 1.63, 23.578], [1.323, 1.057, 18.118], [4.524, 5.136, 14.227], [4.511, 2.194, 14.08], [10.337, 4.198, 18.889], [3.273, 8.027, 23.155], [5.022, 1.631, 23.58], [3.274, 0.518, 18.3], [0.317, 2.162, 16.338], [10.272, 1.304, 21.768], [1.457, 10.431, 19.918], [8.445, 0.003, 19.912], [5.023, 6.881, 23.58], [7.178, 3.85, 16.181], [6.772, 9.276, 21.572], [10.272, 4.028, 21.574], [4.896, 2.913, 19.349], [6.788, 9.216, 19.532], [8.636, 0.892, 17.977], [6.774, 8.026, 23.155], [5.119, 8.039, 19.328], [3.45, 5.576, 17.987], [5.018, 4.071, 23.529], [8.519, 4.073, 23.53], [5.056, 5.304, 19.994], [6.773, 1.304, 21.768], [7.194, 2.54, 18.163], [8.525, 6.88, 23.58], [5.023, 0.19, 22.055], [6.829, 10.406, 17.904], [5.228, 3.694, 16.52], [3.272, 4.027, 21.57], [3.219, 4.126, 19.458], [6.703, 4.111, 19.443], [1.521, 0.191, 22.053], [2.424, 3.341, 15.089], [5.022, 5.441, 22.056], [5.022, 9.321, 23.528], [8.521, 0.192, 22.055], [6.772, 4.026, 21.572], [1.517, 7.558, 15.95], [3.29, 9.294, 19.38], [1.521, 9.321, 23.526], [1.93, 2.85, 18.758], [8.258, 7.888, 19.275], [3.273, 9.275, 21.571], [10.273, 2.777, 23.156], [1.717, 6.716, 17.66], [1.522, 5.441, 22.056], [1.521, 6.88, 23.58], [8.556, 4.918, 19.852], [8.062, 9.375, 15.145], [1.541, 10.411, 16.307], [9.931, 2.234, 18.814], [7.069, 5.386, 14.957], [3.71, 9.392, 14.813], [8.912, 9.089, 13.673], [4.953, 6.477, 18.461], [2.56, 8.974, 16.031], [2.698, 2.062, 13.672], [5.793, 1.248, 14.919], [4.18, 3.71, 15.122], [0.786, 3.784, 15.699], [6.348, 10.015, 14.555], [0.202, 0.666, 15.414], [4.898, 0.985, 16.355], [10.264, 6.948, 18.286], [8.844, 4.645, 17.259], [9.73, 6.663, 13.176], [5.568, 7.537, 14.741], [7.209, 2.25, 15.102]]}, "structure_after_r2SCAN": {"cell_angstrom": [10.5, 10.5, 29.0], "elements": "O O Si O O O O O O O Si O O O Si Si O O Si Si O O Si Si O O Si O Si Si O Si Si Si Si Si O Si Si O Si O Si O O O O O Si O O O O O O Si O O O O O O O Si O O Si O O O O O Hf O O Hf O O O O O Hf Hf Hf O Hf O O O O Hf O O O Hf O O Hf Hf O O O O O O O Hf O O O Hf Hf Hf O O O O O O O O Hf O O O Hf Hf Hf O Hf O Hf O O Hf O O O O Hf Hf Hf O O Al O O O O O Ga Al Ga Al Al Al O Al O O O O O O", "tags": "01011101001011010000100101111100011100000000010100001111011111011111100021121221221111222221221111221121121221112112212122112112122221121122122111111111111111111111", "positions_angstrom": [[8.918, 8.432, 8.598], [2.937, 0.264, 12.336], [9.775, 1.052, 7.364], [7.675, 10.044, 10.379], [9.66, 8.452, 11.131], [5.445, 0.703, 11.268], [4.837, 8.443, 8.196], [10.198, 4.368, 14.29], [6.283, 1.078, 8.812], [0.777, 1.049, 6.777], [4.984, 9.029, 14.1], [5.702, 6.305, 5.768], [0.57, 0.319, 11.191], [4.98, 6.668, 10.214], [7.134, 6.383, 6.64], [1.334, 10.393, 12.521], [3.78, 4.45, 5.513], [2.109, 9.531, 5.652], [1.842, 8.138, 6.494], [5.511, 2.351, 8.166], [7.915, 8.173, 16.164], [2.535, 3.349, 7.467], [4.111, 5.93, 6.164], [8.009, 3.847, 10.671], [6.579, 3.515, 7.944], [0.889, 8.914, 12.964], [0.506, 1.482, 10.079], [0.788, 5.161, 11.976], [9.858, 8.273, 12.729], [8.406, 8.598, 10.13], [4.159, 5.885, 7.788], [8.142, 3.76, 7.666], [2.794, 3.078, 9.036], [9.947, 5.152, 12.904], [1.393, 3.879, 11.244], [5.738, 6.14, 14.132], [8.94, 2.442, 7.065], [2.239, 0.499, 6.35], [9.228, 8.556, 7.008], [8.087, 7.658, 6.238], [5.133, 6.892, 8.631], [8.111, 5.044, 6.641], [3.501, 2.99, 6.202], [4.367, 2.756, 9.235], [4.866, 2.257, 6.692], [0.138, 2.892, 10.786], [2.849, 6.98, 5.845], [6.668, 4.76, 10.65], [3.508, 9.333, 8.526], [3.264, 0.193, 7.632], [6.653, 6.576, 8.182], [2.259, 8.384, 8.063], [7.426, 7.402, 10.589], [8.799, 4.428, 11.98], [2.395, 3.023, 12.128], [4.236, 10.151, 11.493], [0.204, 7.961, 6.55], [2.214, 4.303, 9.904], [7.586, 2.252, 10.823], [6.17, 6.382, 12.611], [4.829, 9.001, 12.47], [1.012, 0.965, 13.758], [8.663, 4.085, 9.177], [6.797, 0.9, 10.35], [3.58, 9.643, 10.11], [6.414, 5.802, 17.876], [6.341, 6.292, 11.037], [1.969, 1.726, 9.443], [0.798, 4.91, 17.058], [9.102, 10.183, 6.755], [2.8, 1.732, 5.42], [9.939, 0.973, 8.984], [10.099, 8.137, 23.024], [4.948, 10.629, 19.8], [10.054, 10.206, 17.98], [6.598, 2.889, 23.027], [1.285, 5.299, 19.764], [1.351, 4.183, 23.399], [3.098, 1.414, 21.637], [3.148, 8.464, 17.438], [10.097, 9.389, 21.441], [3.099, 2.888, 23.025], [5.064, 1.414, 18.042], [10.129, 8.842, 19.392], [1.509, 8.085, 19.304], [8.246, 6.774, 17.424], [8.349, 1.744, 23.451], [3.098, 6.665, 21.639], [6.6, 6.664, 21.639], [8.347, 9.432, 23.399], [8.349, 5.552, 21.926], [8.9, 0.323, 15.771], [10.1, 6.667, 21.635], [1.348, 1.742, 23.449], [1.166, 1.175, 18.019], [4.409, 5.271, 14.26], [4.449, 2.318, 14.0], [10.174, 4.302, 18.785], [3.099, 8.138, 23.026], [4.848, 1.742, 23.45], [3.117, 0.654, 18.203], [0.195, 2.248, 16.242], [10.098, 1.415, 21.638], [1.28, 10.547, 19.796], [8.288, 0.105, 19.79], [4.849, 6.992, 23.451], [7.069, 3.907, 16.14], [6.598, 9.388, 21.442], [10.098, 4.139, 21.444], [4.722, 3.049, 19.23], [6.62, 9.344, 19.401], [8.485, 1.001, 17.854], [6.6, 8.137, 23.026], [4.958, 8.162, 19.208], [3.301, 5.699, 17.859], [4.844, 4.183, 23.4], [8.345, 4.184, 23.401], [4.885, 5.442, 19.872], [6.599, 1.415, 21.639], [7.047, 2.664, 18.08], [8.351, 6.992, 23.451], [4.848, 0.302, 21.926], [6.674, 10.542, 17.785], [5.118, 3.715, 16.47], [3.098, 4.138, 21.441], [3.047, 4.252, 19.331], [6.531, 4.242, 19.337], [1.347, 0.302, 21.924], [2.343, 3.398, 15.057], [4.848, 5.552, 21.927], [4.848, 9.432, 23.399], [8.347, 0.303, 21.926], [6.598, 4.137, 21.443], [1.377, 7.659, 15.82], [3.126, 9.415, 19.246], [1.347, 9.433, 23.397], [1.749, 2.98, 18.648], [8.072, 8.008, 19.101], [3.099, 9.387, 21.442], [10.099, 2.888, 23.027], [1.553, 6.825, 17.533], [1.348, 5.553, 21.927], [1.347, 6.992, 23.451], [8.383, 5.035, 19.748], [7.958, 9.493, 15.021], [1.402, 10.492, 16.227], [9.764, 2.341, 18.701], [6.962, 5.492, 14.98], [3.59, 9.47, 14.714], [8.856, 9.185, 13.581], [4.799, 6.603, 18.334], [2.42, 9.07, 15.918], [2.634, 2.127, 13.629], [5.69, 1.34, 14.838], [4.077, 3.797, 15.068], [0.7, 3.859, 15.627], [6.243, 10.112, 14.46], [0.083, 0.753, 15.32], [4.75, 1.026, 16.232], [10.098, 7.061, 18.148], [8.72, 4.73, 17.184], [9.671, 6.731, 13.17], [5.479, 7.639, 14.721], [7.122, 2.312, 15.069]]}, "run_times": ["melt and quench of 2 cells with the learned potential PET-MAD, 64 runs (164 atoms): 2,020 to 6,448 s each on 4 vCPUs (AMD EPYC, Intel Xeon).", "r²SCAN relaxation, 128 runs (164 atoms): 102 to 666 s each on 16 vCPUs (AMD EPYC, Intel Xeon).", "HSE06 single point, 4 runs (164 atoms): 408 to 1,128 s each on 16 vCPUs (AMD EPYC, Intel Xeon)."]}